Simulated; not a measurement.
{"formula": "YSc(AsO4)2", "space_group": "I-4m2", "property": "Seebeck coefficient against doping and temperature", "of": {"carriers": "holes"}, "method": {"name": "Boltzmann equation at a constant relaxation time, on r²SCAN's bands with spin–orbit coupling", "program": "Our DFT code and BoltzTraP2 26.3.1", "known_error": "In our only tests with gaps over 1 eV in r²SCAN, on three oxides and TiCoSb, whose gaps reach 2.2 eV, it fell short of all 14 measured coefficients, typically by a third."}, "notes": ["BoltzTraP2 interpolated the bands from 128 k-points that symmetry leaves distinct, and misses further points near the edges by about 1 meV.", "Each mass is that of one parabolic band with as many holes and the same conductivity or Seebeck coefficient.", "The values without an axis are for grains of all orientations side by side.", "While one sign of carrier conducts, the coefficient depends on how the relaxation time changes with energy, and not on its length. The second set of values has scattering in proportion to the density of states, which in doped crystals missed measurements by more, nearly always falling short, and sometimes had the wrong sign.", "Doping only moves the Fermi level in the static crystal's bands, which is crude at 10²¹ per cm³. Phonon drag and polarons are left out, and whether the crystal can be so doped or so heated isn't calculated.", "The remaining notes are on the crystal's structure and ground state.", "The gap in r²SCAN is typically 20 to 30% too narrow, by our tests."], "caution": "Some of these results are doubtful; see the notes after them.", "values": {"net_doping_per_cm3": [1e+18, 1e+19, 1e+20, 1e+21], "seebeck_coefficient_microvolt_per_K": {"300 K": [708, 510, 316, 155], "600 K": [822, 623, 426, 237], "900 K": [869, 670, 472, 277]}, "seebeck_coefficient_with_scattering_by_density_of_states_microvolt_per_K": {"300 K": [629, 431, 237, 82], "600 K": [740, 542, 346, 166], "900 K": [805, 607, 409, 220]}, "seebeck_coefficient_by_axis_microvolt_per_K": {"a": {"300 K": [698, 500, 306, 144], "600 K": [806, 608, 411, 222], "900 K": [855, 657, 459, 264]}, "c": {"300 K": [758, 560, 365, 192], "600 K": [868, 669, 471, 276], "900 K": [900, 702, 504, 305]}}, "conductivity_over_relaxation_time_1e18_per_ohm_m_s": {"300 K": [0.0092, 0.092, 0.91, 8.8], "600 K": [0.0084, 0.084, 0.84, 8.2], "900 K": [0.0076, 0.076, 0.75, 7.4]}, "conductivity_over_relaxation_time_by_axis_1e18_per_ohm_m_s": {"a": {"300 K": [0.011, 0.11, 1.1, 10], "600 K": [0.0094, 0.094, 0.94, 8.9], "900 K": [0.0079, 0.079, 0.79, 7.6]}, "c": {"300 K": [0.0046, 0.046, 0.47, 5.7], "600 K": [0.0063, 0.063, 0.64, 6.8], "900 K": [0.0069, 0.069, 0.69, 7.0]}}, "fermi_level_below_the_valence_band_top_eV": {"300 K": [-0.14, -0.08, -0.02, 0.06], "600 K": [-0.35, -0.24, -0.11, 0.02], "900 K": [-0.59, -0.41, -0.23, -0.04]}, "conductivity_mass_in_electron_masses": {"300 K": [3.1, 3.1, 3.1, 3.2], "600 K": [3.4, 3.4, 3.4, 3.4], "900 K": [3.7, 3.7, 3.7, 3.8]}, "seebeck_mass_in_electron_masses": {"300 K": [5.3, 5.3, 5.4, 6.4], "600 K": [6.3, 6.4, 6.4, 6.6], "900 K": [6.1, 6.1, 6.1, 6.1]}, "highest_power_factor_over_relaxation_time_1e10_W_per_m_K2_s": {"300 K": 21, "600 K": 46, "900 K": 57}, "doping_at_that_power_factor_per_cm3": {"300 K": 1e+21, "600 K": 1e+21, "900 K": 1e+21}, "seebeck_coefficient_at_that_power_factor_microvolt_per_K": {"300 K": 155, "600 K": 237, "900 K": 277}, "gap_of_these_bands_eV": 4.65}, "structure": {"cell": {"a": 6.917, "c": 6.192}, "sites": [["Y", "2a", 0, 0, 0], ["Sc", "2c", 0, 0.5, 0.25], ["As", "2b", 0, 0, 0.5], ["As", "2d", 0, 0.5, 0.75], ["O", "8i", 0.1878, 0, 0.6749], ["O", "8i", 0.3205, 0, 0.0669]], "relaxed_in": "r²SCAN", "starting_structure": "a calculated one from the Alexandria database"}, "ground_state": {"method": "r²SCAN", "program": "our DFT code", "energy_above_hull_meV_per_atom": 19, "magnetic_order": "none"}, "repeats": [{"of": "Boltzmann transport at a constant relaxation time", "report": ["It rests on VASP's bands in r²SCAN, with spin–orbit coupling. Only the bands were repeated. Any amount by which they were moved apart is set by the first code's gaps, and is unchecked. The interpolation, the sums and what is assumed of the scattering are the same for both codes.", "The bands then have a gap of 4.58 eV.", "At the same dopings, the Seebeck coefficients in μV/K are 708, 510, 317 and 155 at 300 K; 822, 624, 426 and 237 at 600 K; 869, 670, 472 and 277 at 900 K.", "The doped conductivities over the relaxation time, in 10¹⁸/(Ω m s), are 0.0092, 0.091, 0.91 and 8.8 at 300 K; 0.0084, 0.084, 0.83 and 8.2 at 600 K; 0.0075, 0.075, 0.75 and 7.4 at 900 K."], "run_times": {"this_calculation": ["BoltzTraP2, band interpolation and Boltzmann transport (12 atoms, 28 bands, 128 irreducible k-points): 12 s on 4 vCPUs (Intel Xeon).", "BoltzTraP2, band interpolation and search for valleys (12 atoms, 28 bands, 128 irreducible k-points): 3 s on 4 vCPUs (Intel Xeon)."]}}], "notes_on_the_results": {"notes": ["The bands have a gap of 4.65 eV, against a gap of 4.65 eV without spin–orbit coupling.", "Within 0.3 eV of their top, the valence bands have maxima at Γ (one valley), at a point near k = (0.01, 0, 0.39) (2 valleys, 0.13 eV lower) and at a point near k = (0, 0, 0.43) (2 valleys, 0.15 eV lower). Here k is in the reciprocal axes of the conventional cell. Valleys with a barrier of under 15 meV between them count as one.", "The highest power factor is sought among the dopings of 10¹⁷ to 10²¹ per cm³ that give the coefficient the carriers' own sign, and leave the Fermi level within 0.5 eV of the gap. At 300, 600 and 900 K it is still rising at one of those limits."]}, "run_times": {"this_property": ["Our DFT code, r²SCAN+SOC single point with band energies, 3 runs (12 atoms, 4×4×4 k-mesh): from 11 s (bands at 16 k-points) to 30 s (bands at 104 k-points) on 16 vCPUs (Intel Xeon), summing to 57 s.", "BoltzTraP2, band interpolation and Boltzmann transport (12 atoms, 28 bands, 128 irreducible k-points): 10 s on 4 vCPUs (Intel Xeon).", "BoltzTraP2, band interpolation and search for valleys (12 atoms, 28 bands, 128 irreducible k-points): 3 s on 4 vCPUs (Intel Xeon).", "Together these used 16 vCPU-minutes."]}}